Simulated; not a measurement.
{"formula": "C10H16O4", "space_group": "P2_1", "property": "orbital make-up of the electronic states", "method": {"name": "r²SCAN+rVV10, with Löwdin's projections of the states", "program": "our DFT code", "known_error": "In our tests on 61 crystals, our DFT code and VASP agreed within 0.05 eV on a centre and 1 point on a share nine times in ten, but another choice of orbitals often changes a share by 10 to 60% of itself, and typically moves a centre by 0.1 eV, or by 0.3 for an early metal's d and 0.7 for a metal's p."}, "notes": ["Our DFT code projects the states on free atoms' orbitals, made orthogonal by Löwdin's method, and our own script averages over energy, so counts and shares are approximate.", "A shell's centre is the mean energy of the middle 80% of its filled states, over all its element's atoms, and its marks are the means around their 10% and 90% points. Its count includes its share of the bonds, so a formally empty shell has one too.", "What a shell has below the lowest energy that is counted, as in the 2s bands of N, O and F, is left out, so its count can be short.", "Energies are from the valence-band top, and states are counted down to −12 eV. A shell may have gaps between its marks, so its centre is a mean and needn't be a level. Weight in a distant band can pull a mark far out, and the centre too.", "The shares of the highest filled and the lowest empty state are means over any states that are degenerate with them. Those within 0.3 eV can differ, since a flatter band nearby can outweigh that state.", "The rest of the states lies in shells that aren't named, such as most elements' outer s, or in no orbital, as between the atoms.", "The remaining notes are on the crystal's structure and ground state.", "In a crystal of molecules, the gap in r²SCAN+rVV10 was typically 35 to 45% narrower than by G₀W₀ in our tests."], "structure": {"cell": {"a": 5.599, "b": 14.617, "c": 6.289, "beta": 112.43}, "sites": [["C", "2a", 0.0034, 0, 0.5063], ["C", "2a", 0.0928, 0.2295, 0.2053], ["C", "2a", 0.1095, 0.3227, 0.0987], ["C", "2a", 0.1674, 0.9532, 0.3999], ["C", "2a", 0.1891, 0.8257, 0.0243], ["C", "2a", 0.2077, 0.7293, 0.9251], ["C", "2a", 0.2616, 0.7105, 0.3211], ["C", "2a", 0.2867, 0.5657, 0.0977], ["C", "2a", 0.2893, 0.8123, 0.2858], ["C", "2a", 0.3388, 0.6675, 0.1355], ["H", "2a", -0.0016, 0.0732, 0.474], ["H", "2a", 0.09, 0.9896, 0.6924], ["H", "2a", 0.0606, 0.6948, 0.2908], ["H", "2a", 0.0821, 0.5497, 0.044], ["H", "2a", 0.1468, 0.2318, 0.3917], ["H", "2a", 0.1913, 0.4715, 0.5567], ["H", "2a", 0.1955, 0.3775, 0.2219], ["H", "2a", 0.2105, 0.3189, 0.9806], ["H", "2a", 0.2591, 0.1059, 0.2399], ["H", "2a", 0.2849, 0.8822, 0.976], ["H", "2a", 0.3106, 0.7254, 0.809], ["H", "2a", 0.3547, 0.5411, -0.0339], ["H", "2a", 0.3368, 0.1707, 0.9168], ["H", "2a", 0.3847, 0.6868, 0.4925], ["H", "2a", 0.3935, 0.5297, 0.2578], ["H", "2a", 0.49, 0.8344, 0.3664], ["O", "2a", 0.141, 0.8629, 0.3938], ["O", "2a", 0.243, 0.1622, 0.151], ["O", "2a", 0.3149, 0.9924, 0.3284], ["O", "2a", 0.3875, 0.1827, 0.7866]], "relaxed_in": "r²SCAN+rVV10", "starting_structure": "a measured one from the Crystallography Open Database"}, "values": {"filled_shells": {"C 2p": {"electrons_per_atom": 2.8, "centre_eV": -4.43, "lower_mark_eV": -8.5, "upper_mark_eV": -1.3}, "H 1s": {"electrons_per_atom": 0.7, "centre_eV": -5.08, "lower_mark_eV": -10.0, "upper_mark_eV": -1.9}, "O 2p": {"electrons_per_atom": 4.6, "centre_eV": -3.72, "lower_mark_eV": -8.3, "upper_mark_eV": -0.6}}, "shares_within_0.3_eV_of_the_valence_band_top_percent": {"O 2p": 58, "C 2p": 34, "H 1s": 6, "the rest": 3}, "shares_within_0.3_eV_of_the_conduction_band_bottom_percent": {"C 2p": 52, "O 2p": 31, "H 1s": 11, "the rest": 5}, "shares_of_the_highest_filled_state_percent": {"O 2p": 56, "C 2p": 36, "H 1s": 6, "the rest": 2}, "shares_of_the_lowest_empty_state_percent": {"C 2p": 51, "O 2p": 31, "H 1s": 12, "the rest": 6}}, "ground_state": {"method": "r²SCAN+rVV10", "program": "our DFT code", "energy_above_hull_meV_per_atom": 163, "magnetic_order": "none"}, "notes_on_the_results": {"notes": ["The remaining notes are on the crystal's structure and ground state.", "Its volume ends 7% smaller than in the measured structure from which it began. The calculation leaves out thermal and zero-point expansion."]}, "run_times": {"this_property": ["Our DFT code, r²SCAN+rVV10 single point with density of states (60 atoms, 75 k-points, 440-point k-mesh for the density of states): 5.2 min on 16 vCPUs (Intel Xeon)."]}}